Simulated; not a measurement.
{"formula": "Zr4Nb3", "space_group": "P2_1/m", "property": "relaxed structure and formation energy", "method": {"name": "r²SCAN", "program": "dft", "known_error": "On alloys and other crystals with few anions or none in our tests, it missed measured formation enthalpies by 0.05 eV per atom and volumes by 1.5% on average. Its competing phases and elements may have used any of our builds. Put on one zero, their energies agreed within 0.13 meV per atom in nine of ten, but about one magnetic run in fifty ended in another state."}, "notes": ["A learned potential took the relaxation's first steps, and DFT finished it. No distortion of lower symmetry was looked for, except any that an order of spins or orbitals brings, so the crystal may be unstable against one.", "The hull is built from a list of measured and predicted phases of these elements, in the same method. Most of those were relaxed by a learned potential and then loosely by DFT, which in a few left the potential's cell as it was.", "In our tests the cohesive energies of 22 transition metals missed by 0.4 eV per atom on average, and a compound carries its elements' errors in proportion.", "The states at the Fermi level are averaged over about 0.1 eV.", "A label such as Zr1 counts that element's sites, in the structure's order.", "The formation energy is relative to ω-Zr (lower in r²SCAN than its usual form) and bcc Nb.", "Our list of phases has no other structure of this formula, so none was compared."], "values": {"formation_energy_eV_per_atom": 0.107, "energy_above_hull_meV_per_atom": 107, "cohesive_energy_eV_per_atom": 5.9, "band_gap_eV": 0.0, "states_at_fermi_level_per_eV_per_atom": 1.34, "unenhanced_sommerfeld_coefficient_mJ_per_K2_per_mol_of_atoms": 3.17, "density_g_per_cm3": 7.31, "volume_Å3_per_atom": 20.89, "magnetic_order": "none", "dimensions_of_bonding": 3, "is_polar": false, "nearest_neighbours_Å": {"Nb–Nb": 2.69, "Zr–Nb": 2.91, "Zr–Zr": 2.92}, "neighbours": {"Zr1": "7 Nb at 2.91 to 3.67 Å and 7 Zr at 2.92 to 3.66 Å", "Zr2": "5 Nb at 3.00 to 3.49 Å and 9 Zr at 3.10 to 3.66 Å", "Zr3": "9 Zr at 2.97 to 3.36 Å and 4 Nb (1 at 3.09, 1 at 3.11 and 2 at 3.66 Å)", "Zr4": "4 Nb (1 at 2.94, 2 at 3.04 and 1 at 3.44 Å) and 9 Zr at 3.03 to 3.45 Å", "Nb1 and Nb2": "6 Nb at 2.69 to 3.21 Å and 7 Zr (5 at 2.91 to 3.19 and 2 at 3.66 to 3.67 Å)", "Nb3": "8 Nb (6 at 2.69 to 2.89 and 2 at 3.39 Å) and 6 Zr at 3.11 to 3.49 Å"}, "lowest_mixture_of_other_formulas": [{"formula": "Zr", "share_of_atoms": 0.571}, {"formula": "Nb", "share_of_atoms": 0.429}], "energy_above_that_mixture_meV_per_atom": 107}, "structure": {"cell": {"a": 7.544, "b": 4.812, "c": 8.6, "beta": 110.55}, "sites": [["Zr", "2e", 0.0801, 0.25, 0.0951], ["Zr", "2e", 0.3647, 0.25, 0.539], ["Zr", "2e", 0.8193, 0.25, 0.6882], ["Zr", "2e", 0.9156, 0.25, 0.3748], ["Nb", "2e", 0.2558, 0.25, 0.8428], ["Nb", "2e", 0.5008, 0.25, 0.2273], ["Nb", "2e", 0.6368, 0.25, 0.961]], "relaxed_in": "r²SCAN", "before_relaxation": {"source": "a calculated one from the Open Quantum Materials Database", "space_group": "P2_1/m", "cell": {"a": 7.542, "b": 4.859, "c": 8.519, "beta": 110.93}, "sites": [["Zr", "2e", 0.0785, 0.25, 0.0938], ["Zr", "2e", 0.3662, 0.25, 0.538], ["Zr", "2e", 0.8128, 0.25, 0.6896], ["Zr", "2e", 0.9176, 0.25, 0.3769], ["Nb", "2e", 0.2506, 0.25, 0.8378], ["Nb", "2e", 0.5006, 0.25, 0.2306], ["Nb", "2e", 0.6357, 0.25, 0.9632]]}}, "notes_on_the_results": {"notes": ["No lower state came from starting with parallel or opposed spins."]}, "run_times": {"relaxation_and_ground_state": ["The learned potential PET-MAD, first guess at the structure, which DFT may not use (14 atoms): 14 s on 4 vCPUs (AMD EPYC).", "r²SCAN single point, 3 runs (14 atoms): from 9 s (120 k-points, light settings) to 26 s (36 k-points, spin-polarised) on 4 vCPUs (AMD EPYC), summing to 51 s.", "r²SCAN single point, 18 runs: from 10 s (14 atoms, 120 k-points, spin-polarised, light settings) to 29 s (28 atoms, 60 k-points, spin-polarised, light settings) on 16 vCPUs, summing to 5.4 min.", "r²SCAN relaxation, 2 runs (14 atoms): 27 s (140 k-points, 10 steps) and 29 s (300 k-points, 5 steps) on 16 vCPUs (AMD EPYC).", "r²SCAN single point with band energies (14 atoms, 168 k-points, bands at 234 k-points): 24 s on 16 vCPUs (AMD EPYC).", "Together these used 1.9 vCPU-hours."]}}